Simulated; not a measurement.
{"material": "amorphous SiO₂/largely crystalline HfO₂ with an oxide layer of 75% Sc and 25% Ba", "family": "dipole layers between amorphous silica and largely crystalline hafnia", "design": {"dopant": "Ba", "codopant": "Sc", "share": 75}, "added_cations_1e14_per_cm2": {"Ba": 1.81, "Sc": 5.44}, "method": "Learned potentials made this structure. NEP89 quenched the two films, and PET-MAD relaxed them, and then, with every mass set to 25 u, melted the middle of the stack at 5000 K, held it at 3200 K for 4.5 ps, cooled it to 1400 K in 9 ps and then to 100 K, and relaxed it. r²SCAN at 500 eV (PAW, Γ point, dipole correction) then relaxed it for up to 12 steps, towards 0.12 eV/Å. Atoms tagged 0 stayed where the potentials put them, and those tagged 2 moved as one body. The undoped stacks' and crystalline oxides' values were calculated beforehand in the DFT code, with the same PAW files. A threshold shift is the vacuum step of a blank, which is the same stack with a layer of HfO₂, less this stack's.", "check_against_measurements": "This method missed its check: for six elements, differences between mean shifts were 0.32 V off, where 0.25 was allowed and predicting no change gives 0.44. That supports a large change's direction, and not its size. The other quantities are unchecked. No measured shift was compared for Ba. Measured with Sc alone, in other stacks: −0.05 V for a whole film of its oxide, with fixed charge taken out (Adachi et al., ECS Transactions 11(4), 157, 2007).", "limits": "There is no silicon channel, gate metal or fixed charge, and the layer was put at the interface by hand. The potentials have no explicit long-range electrostatics. PET-MAD's energies favour large dipoles more than r²SCAN's do, so it probably exaggerates differences between layers. The slab's free faces can set its gap. The melt's height is fixed by an assumed volume for each oxide, which the added thickness mostly repeats.", "note": "This is one small glass. Its step scatters from glass to glass by 0.6 to 1.2 V, depending on the layer, so only the mean of many is a prediction. A state's shares are as the DFT code divides it among the atoms, and another division would give other shares.", "zero_of_the_shifts": "The blank only adds HfO₂ to HfO₂, which should shift nothing, yet its vacuum step lies 0.26 ± 0.05 V from that of the stack with no layer, for an unknown cause. So the zero of these shifts is unsure by about that much, and those from the blank were mostly more negative than the measured ones.", "threshold_shift_of_all_cells_V": {"mean": -0.555, "standard_error": 0.081, "cells": 128, "mean_from_the_stack_with_no_layer": -0.291}, "r2SCAN": {"vacuum_step_hafnia_less_silica_eV": -0.842, "slab_gap_eV": 3.634, "highest_filled_state_shares": {"O": 0.94, "Si": 0.02, "Hf": 0.0, "Sc": 0.02, "Ba": 0.01}, "lowest_empty_state_shares": {"O": 0.25, "Si": 0.02, "Hf": 0.06, "Sc": 0.67, "Ba": 0.0}, "threshold_shift_V": 0.295, "largest_force_left_eV_per_angstrom": 0.109, "dopants": {"Ba": {"effective_coordination_number": 5.74, "oxygen_bond_angstrom": 2.8, "share_of_its_oxygens_on_Si": 0.62, "share_of_its_oxygens_on_Hf": 0.62}, "Sc": {"effective_coordination_number": 4.56, "oxygen_bond_angstrom": 2.042, "share_of_its_oxygens_on_Si": 0.54, "share_of_its_oxygens_on_Hf": 0.62}}, "Si_O_Si_bridges": 39, "oxygens_on_one_Si": 18, "O_O_bonds": 0}, "structure_from_the_learned_potentials": {"cell_angstrom": [10.5, 10.5, 29.0], "elements": "O O Si Si O O O O O Si O O O Si Si Si O O Si O Si O O Si O Si O Si O O O O O O O Si Si O Si O Si Si Si O O O Si Si O Si O O O O Si O O Si O O O O O O Si O O O O O Si O Hf O O O O Hf Hf Hf O O O O O Hf O Hf O Hf O O O O Hf Hf O O Hf O O O Hf Hf Hf O O O O Hf O O Hf O O Hf Hf O O O O O O O O Hf O Hf O O O O Hf O O O Hf Hf O Hf O O Hf O Sc Sc Sc O O Sc Sc Ba O O Sc O O O O Ba O O O", "tags": "0101110001010011111010110011101101100000001000010100000110111011010100112212122211112121211122221212111212221122211211221221111211121221222112121111111111111111111", "positions_angstrom": [[4.548, 9.423, 6.289], [9.87, 3.315, 9.449], [1.286, 8.733, 8.898], [0.36, 2.057, 9.882], [5.903, 2.432, 12.337], [3.697, 0.61, 10.394], [8.358, 1.677, 8.459], [8.595, 7.397, 7.753], [8.01, 4.345, 7.564], [4.619, 6.966, 10.198], [7.079, 8.586, 5.8], [10.19, 0.872, 10.812], [4.397, 6.359, 8.676], [4.321, 5.8, 7.18], [5.438, 8.665, 15.633], [3.111, 9.71, 10.983], [9.214, 8.886, 10.072], [6.821, 4.371, 10.739], [7.337, 5.967, 10.868], [0.946, 1.65, 8.441], [9.36, 7.472, 9.215], [2.76, 8.645, 8.211], [6.326, 1.702, 9.851], [5.919, 2.984, 10.802], [8.089, 6.135, 5.573], [7.242, 4.876, 6.22], [6.24, 6.955, 10.224], [3.35, 2.103, 9.878], [6.12, 10.161, 15.958], [6.336, 0.711, 5.317], [4.084, 8.481, 10.527], [1.84, 2.47, 10.523], [6.229, 2.314, 7.357], [3.516, 9.577, 18.907], [4.062, 6.043, 11.395], [0.662, 1.818, 6.831], [0.393, 9.435, 6.224], [3.767, 2.085, 8.291], [6.037, 2.273, 5.759], [2.039, 2.406, 6.255], [8.977, 3.139, 8.028], [6.831, 1.205, 8.357], [0.119, 0.889, 16.266], [0.237, 0.528, 5.924], [6.647, 10.227, 7.736], [4.456, 2.57, 5.618], [3.451, 2.866, 6.874], [9.572, 9.894, 11.347], [1.895, 8.942, 5.782], [3.431, 5.893, 12.931], [9.952, 2.892, 6.746], [6.951, 3.549, 5.248], [3.434, 4.455, 7.156], [9.718, 8.455, 5.63], [8.378, 7.651, 6.165], [4.341, 3.232, 10.496], [10.41, 4.378, 14.378], [3.227, 8.516, 6.637], [8.215, 10.144, 12.197], [7.607, 6.558, 12.36], [2.808, 9.956, 12.545], [3.613, 6.975, 6.309], [0.952, 10.113, 15.57], [2.692, 4.511, 13.095], [6.135, 9.835, 6.239], [8.739, 6.227, 10.061], [0.512, 7.299, 9.075], [10.499, 9.009, 12.427], [0.296, 9.447, 7.837], [5.799, 5.492, 6.614], [6.176, 2.894, 13.861], [1.629, 9.474, 10.274], [1.473, 0.111, 22.223], [5.308, 8.865, 21.744], [8.881, 8.714, 18.593], [0.105, 0.115, 23.696], [6.391, 0.227, 20.063], [9.31, 1.861, 23.323], [1.472, 7.111, 22.222], [9.31, 8.86, 23.326], [9.004, 7.013, 16.922], [7.132, 1.702, 14.529], [8.718, 5.611, 19.05], [4.213, 1.294, 17.972], [5.353, 7.114, 23.702], [5.198, 1.439, 16.238], [8.165, 0.111, 23.751], [7.814, 3.864, 18.305], [2.585, 1.861, 21.939], [0.175, 5.242, 19.416], [6.769, 1.936, 17.909], [0.358, 7.473, 15.044], [0.106, 7.114, 23.696], [8.165, 3.612, 23.75], [4.057, 8.86, 23.327], [6.722, 7.111, 22.228], [4.63, 5.968, 14.066], [0.058, 5.367, 21.738], [2.716, 10.216, 17.238], [7.833, 1.862, 21.939], [3.47, 0.764, 15.643], [6.403, 8.925, 18.25], [7.745, 0.016, 18.534], [1.472, 3.611, 22.222], [4.991, 8.587, 19.654], [8.164, 7.11, 23.752], [5.353, 0.113, 23.7], [7.834, 5.362, 21.938], [9.322, 0.438, 19.653], [5.228, 2.095, 19.576], [7.836, 8.861, 21.94], [5.354, 3.613, 23.702], [4.057, 5.361, 23.328], [0.855, 7.105, 20.02], [1.279, 3.612, 20.104], [4.058, 1.86, 23.328], [7.374, 7.067, 18.12], [6.344, 5.274, 17.956], [0.058, 8.866, 21.739], [5.307, 5.366, 21.744], [6.563, 7.083, 20.09], [0.105, 3.613, 23.694], [2.912, 3.612, 23.75], [10.316, 1.897, 15.096], [4.128, 3.671, 19.373], [0.367, 1.839, 19.587], [6.656, 3.545, 20.063], [6.722, 0.11, 22.228], [8.691, 4.102, 16.477], [0.834, 5.39, 17.516], [9.541, 3.19, 19.0], [2.913, 0.111, 23.75], [9.901, 8.717, 16.437], [0.058, 1.866, 21.737], [2.586, 8.862, 21.936], [1.326, 0.083, 20.129], [9.309, 5.361, 23.324], [6.721, 3.612, 22.228], [5.306, 1.867, 21.744], [10.107, 5.618, 15.854], [1.01, 8.937, 17.79], [2.912, 7.111, 23.749], [0.136, 8.99, 19.622], [2.585, 5.362, 21.937], [6.567, 6.29, 14.183], [7.3, 10.152, 13.954], [9.212, 7.578, 13.454], [9.221, 0.224, 16.864], [4.9, 2.912, 14.862], [5.184, 5.3, 19.703], [1.655, 8.815, 13.705], [2.216, 2.302, 13.592], [8.708, 9.052, 14.758], [1.066, 1.289, 17.565], [8.871, 3.248, 14.713], [5.926, 8.584, 14.058], [7.082, 4.207, 13.951], [6.164, 7.307, 16.234], [2.472, 7.186, 13.227], [3.459, 6.071, 16.665], [8.526, 6.268, 14.66], [3.858, 8.686, 16.125], [4.148, 6.887, 19.069]]}, "structure_after_r2SCAN": {"cell_angstrom": [10.5, 10.5, 29.0], "elements": "O O Si Si O O O O O Si O O O Si Si Si O O Si O Si O O Si O Si O Si O O O O O O O Si Si O Si O Si Si Si O O O Si Si O Si O O O O Si O O Si O O O O O O Si O O O O O Si O Hf O O O O Hf Hf Hf O O O O O Hf O Hf O Hf O O O O Hf Hf O O Hf O O O Hf Hf Hf O O O O Hf O O Hf O O Hf Hf O O O O O O O O Hf O Hf O O O O Hf O O O Hf Hf O Hf O O Hf O Sc Sc Sc O O Sc Sc Ba O O Sc O O O O Ba O O O", "tags": "0101110001010011111010110011101101100000001000010100000110111011010100112212122211112121211122221212111212221122211211221221111211121221222112121111111111111111111", "positions_angstrom": [[4.548, 9.423, 6.289], [9.872, 3.296, 9.456], [1.286, 8.733, 8.898], [0.362, 2.032, 9.884], [5.838, 2.349, 12.302], [3.726, 0.584, 10.332], [8.358, 1.677, 8.459], [8.595, 7.397, 7.753], [8.01, 4.345, 7.564], [4.666, 6.931, 10.183], [7.079, 8.586, 5.8], [10.23, 0.817, 10.79], [4.397, 6.359, 8.676], [4.321, 5.8, 7.18], [5.712, 8.269, 15.551], [3.159, 9.687, 10.935], [9.202, 8.847, 10.051], [6.833, 4.305, 10.694], [7.374, 5.89, 10.789], [0.946, 1.65, 8.441], [9.367, 7.446, 9.198], [2.76, 8.645, 8.211], [6.314, 1.666, 9.842], [5.904, 2.94, 10.79], [8.089, 6.135, 5.573], [7.242, 4.876, 6.22], [6.29, 6.92, 10.188], [3.347, 2.082, 9.867], [6.438, 9.739, 15.938], [6.336, 0.711, 5.317], [4.124, 8.44, 10.518], [1.846, 2.441, 10.524], [6.229, 2.314, 7.357], [3.786, 9.106, 18.742], [4.123, 5.912, 11.298], [0.662, 1.818, 6.831], [0.393, 9.435, 6.224], [3.767, 2.085, 8.291], [6.037, 2.273, 5.759], [2.039, 2.406, 6.255], [8.977, 3.139, 8.028], [6.831, 1.205, 8.357], [0.292, 0.428, 16.006], [0.237, 0.528, 5.924], [6.647, 10.227, 7.736], [4.456, 2.57, 5.618], [3.451, 2.866, 6.874], [9.643, 9.816, 11.331], [1.895, 8.942, 5.782], [3.653, 5.782, 12.882], [9.952, 2.892, 6.746], [6.951, 3.549, 5.248], [3.434, 4.455, 7.156], [9.718, 8.455, 5.63], [8.378, 7.651, 6.165], [4.331, 3.212, 10.485], [10.718, 3.806, 14.13], [3.227, 8.516, 6.637], [8.334, 10.146, 12.197], [7.721, 6.437, 12.267], [2.868, 9.953, 12.487], [3.613, 6.975, 6.309], [1.149, 9.674, 15.332], [2.791, 4.496, 13.22], [6.135, 9.835, 6.239], [8.779, 6.148, 9.984], [0.512, 7.299, 9.075], [10.594, 8.852, 12.31], [0.296, 9.447, 7.837], [5.799, 5.492, 6.614], [6.208, 2.653, 13.837], [1.66, 9.468, 10.26], [1.738, -0.416, 21.945], [5.573, 8.338, 21.466], [9.152, 8.189, 18.273], [0.37, -0.412, 23.418], [6.656, -0.279, 19.795], [9.575, 1.333, 23.045], [1.738, 6.584, 21.944], [9.575, 8.332, 23.048], [9.281, 6.458, 16.622], [7.066, 1.351, 14.43], [8.996, 5.095, 18.792], [4.409, 0.801, 17.755], [5.618, 6.587, 23.424], [5.388, 1.019, 16.032], [8.43, -0.417, 23.473], [8.083, 3.354, 18.024], [2.85, 1.334, 21.661], [0.455, 4.715, 19.135], [7.002, 1.456, 17.672], [0.603, 7.043, 14.769], [0.371, 6.586, 23.418], [8.43, 3.084, 23.472], [4.322, 8.332, 23.049], [6.987, 6.584, 21.95], [4.968, 5.682, 13.861], [0.323, 4.84, 21.46], [2.989, 9.74, 17.067], [8.098, 1.334, 21.661], [3.738, 0.237, 15.4], [6.669, 8.367, 18.042], [7.957, -0.504, 18.233], [1.738, 3.084, 21.944], [5.236, 8.043, 19.401], [8.429, 6.583, 23.474], [5.618, -0.414, 23.422], [8.099, 4.835, 21.66], [9.56, -0.096, 19.348], [5.507, 1.58, 19.325], [8.101, 8.333, 21.662], [5.619, 3.086, 23.424], [4.322, 4.833, 23.05], [1.104, 6.59, 19.738], [1.545, 3.082, 19.826], [4.323, 1.332, 23.05], [7.683, 6.536, 17.887], [6.624, 4.768, 17.659], [0.324, 8.338, 21.461], [5.572, 4.838, 21.466], [6.836, 6.531, 19.834], [0.37, 3.085, 23.416], [3.178, 3.085, 23.472], [10.382, 1.362, 14.802], [4.415, 3.158, 19.081], [0.596, 1.325, 19.316], [6.928, 3.046, 19.798], [6.987, -0.417, 21.95], [9.002, 3.625, 16.215], [1.134, 4.874, 17.245], [9.8, 2.69, 18.73], [3.178, -0.417, 23.472], [10.134, 8.209, 16.2], [0.323, 1.339, 21.459], [2.851, 8.334, 21.658], [1.574, -0.428, 19.84], [9.574, 4.834, 23.046], [6.986, 3.084, 21.95], [5.572, 1.339, 21.466], [10.45, 5.132, 15.56], [1.272, 8.47, 17.53], [3.177, 6.584, 23.471], [0.385, 8.484, 19.349], [2.85, 4.834, 21.659], [6.889, 5.96, 14.098], [7.476, 9.785, 13.916], [9.52, 7.167, 13.229], [9.426, -0.279, 16.602], [4.976, 2.697, 14.897], [5.461, 4.776, 19.427], [1.808, 8.674, 13.577], [2.338, 2.176, 13.51], [8.87, 8.51, 14.567], [1.261, 0.856, 17.275], [9.062, 2.85, 14.423], [6.092, 8.298, 13.957], [7.231, 3.868, 13.911], [6.492, 6.876, 16.013], [2.87, 7.166, 13.206], [3.804, 5.48, 16.369], [8.92, 5.694, 14.292], [4.174, 8.221, 16.101], [4.406, 6.356, 18.808]]}, "run_times": ["melt and quench of 2 cells with the learned potential PET-MAD, 64 runs (163 atoms): 2,089 to 5,390 s each on 4 vCPUs (AMD EPYC, Intel Xeon).", "r²SCAN relaxation, 128 runs (163 atoms): 116 to 1,160 s each on 16 vCPUs (AMD EPYC, Intel Xeon).", "HSE06 single point, 4 runs (163 atoms): 442 to 1,558 s each on 16 vCPUs (AMD EPYC, Intel Xeon)."]}